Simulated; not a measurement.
{"formula": "C12H8F3N3O", "space_group": "P-1", "property": "effective masses", "method": {"name": "r²SCAN+rVV10 without spin–orbit coupling or phonons, as the bare bands' conductivity masses, averaged over each edge's carriers at 300 K", "program": "The DFT code and BoltzTraP2 26.3.1"}, "notes": ["A carrier's mass is the harmonic mean over directions.", "The distance to the next band is the least at one k-point, among the states within 0.1 eV of the edge.", "A density-of-states mass gives the effective density of states at 300 K, and can lie under the conductivity mass where a band isn't parabolic.", "Values are capped at 50 mₑ. A heavier mass is only rough, and the interpolation's noise can make it far too light.", "Coordinates of k are in the reciprocal axes of the conventional cell.", "The remaining notes are on the crystal's structure and ground state.", "In a crystal of molecules, the gap in r²SCAN+rVV10 was typically 35 to 45% narrower than by G₀W₀ in our tests."], "structure": {"cell": {"a": 5.845, "b": 7.312, "c": 13.097, "alpha": 79.22, "beta": 86.43, "gamma": 68.96}, "sites": [["C", "2i", 0.0092, 0.01, 0.2089], ["C", "2i", 0.0216, 0.5259, 0.2248], ["C", "2i", 0.0795, 0.908, 0.3089], ["C", "2i", 0.0984, 0.1164, 0.6187], ["C", "2i", 0.1771, 0.5928, 0.6396], ["C", "2i", 0.1789, 0.7047, 0.5319], ["C", "2i", 0.1964, 0.3938, 0.8324], ["C", "2i", 0.2366, 0.9092, 0.8198], ["C", "2i", 0.3078, 0.8117, 0.9296], ["C", "2i", 0.346, 0.0326, 0.6476], ["C", "2i", 0.3945, 0.5117, 0.6968], ["C", "2i", 0.4142, 0.93, 0.7472], ["H", "2i", 0.1485, 0.0224, 0.1525], ["H", "2i", 0.18, 0.2534, 0.4754], ["H", "2i", 0.1887, 0.544, 0.1916], ["H", "2i", 0.2016, 0.3136, 0.9112], ["H", "2i", 0.2706, 0.8436, 0.3301], ["H", "2i", 0.3935, 0.1357, 0.2319], ["H", "2i", 0.4835, 0.051, 0.5914], ["H", "2i", 0.4394, 0.4704, 0.3374], ["O", "2i", 0.3664, 0.7287, 0.4953], ["N", "2i", 0.0316, 0.4261, 0.3215], ["N", "2i", 0.0416, 0.2244, 0.5181], ["N", "2i", 0.405, 0.4117, 0.7936], ["F", "2i", 0.1655, 0.7087, 0.9731], ["F", "2i", 0.2865, 0.9479, 0.9908], ["F", "2i", 0.4579, 0.3137, 0.0614]], "relaxed_in": "r²SCAN+rVV10", "starting_structure": "a measured one from the Crystallography Open Database"}, "values": {"electron_mass_mₑ": 16, "electron_masses_by_direction_mₑ": {"at 10° from the normal to the bc plane": 7.2, "at 7° from the normal to the ab plane": 28, "at 8° from b": "over 50"}, "electron_density_of_states_mass_mₑ": 10, "effective_density_of_conduction_states_at_300_K_per_cm3": 8.5e+20, "conduction_bottom_at": "zone-boundary point k = (0, 0, 0.5)", "distance_to_the_next_conduction_band_eV": 0.04, "hole_mass_mₑ": 8.7, "hole_masses_by_direction_mₑ": {"at 2° from a": 3.5, "at 28° from [01−1]": 22, "at 12° from [1−1−1]": "over 50"}, "hole_density_of_states_mass_mₑ": 10, "effective_density_of_valence_states_at_300_K_per_cm3": 7.9e+20, "valence_top_at": "zone-boundary point k = (0, 0.5, 0.5)", "distance_to_the_next_valence_band_eV": 0.0}, "ground_state": {"method": "r²SCAN+rVV10", "program": "dft", "energy_above_hull_meV_per_atom": 288, "magnetic_order": "none"}, "notes_on_the_results": {"notes": ["Electrons, whose edge lies at the zone-boundary point k = (0, 0, 0.5): 7.21 mₑ at 10° from the normal to the bc plane, 28.1 at 7° from the normal to the ab plane and 84 at 8° from b, with a harmonic mean of 16.1. Their density-of-states mass, with all bands and valleys, is 10.4 mₑ. At the edge's own wavevector, the next band lies 0.20 eV higher. Among the states within 0.1 eV of the edge, that vertical distance falls to about 0.04 eV.", "Holes, whose edge lies at the zone-boundary point k = (0, 0.5, 0.5): 3.48 mₑ at 2° from a, 22.4 at 28° from [01−1] and 78 at 12° from [1−1−1], with a harmonic mean of 8.71. Their density-of-states mass, with all bands and valleys, is 9.99 mₑ. At the edge's own wavevector, the next band lies 0.05 eV lower. Among the states within 0.1 eV of the edge, that vertical distance falls to zero.", "The remaining notes are on the crystal's structure and ground state.", "Its volume ends 5% smaller than in the measured structure from which it began. The calculation leaves out thermal and zero-point expansion."], "on_the_method": {"known_error": "We have no test on crystals of molecules or on bands as narrow as its electrons' and holes', whose masses depend strongly on the functional, and whose real carriers often hop as small polarons."}}, "run_times": {"this_property": ["r²SCAN+rVV10 single point with band energies, 4 runs (54 atoms, 24 k-points): from 24 s (bands at 62 k-points) to 2.1 min (bands at 320 k-points) on 16 vCPUs (Intel Xeon), summing to 4.5 min.", "BoltzTraP2, band interpolation and Boltzmann transport (54 atoms, 6 bands, 324 irreducible k-points): 5 s on 4 vCPUs (Intel Xeon).", "Together these used 73 vCPU-minutes."]}}